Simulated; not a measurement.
{"reaction": "SiMe3 → SiMe2 + Me", "what": "Loss of Me from trimethylsilicon as a radical, in the gas", "ligands": {"Me": "methyl"}, "about": "Each species is calculated as one uncharged molecule in vacuum, in its lowest form found, whatever its form in a real solid, liquid or vapour. Molecules are chosen to fill series, and some have never been made.", "series": ["Loss of Me from MMe3 as a radical, in the gas", "Loss of X from SiX3 as a radical, in the gas", "Loss of Me from SiMeₙ as a radical, in the gas"], "method": {"program": "The DFT code, in Gaussian basis sets, with all electrons and scalar relativity (X2C).", "structures": "Shapes, conformers and spins were searched with the learned potential OrbMol-v2. The lowest few of each spin were then relaxed in PBE0-D3(BJ), which also gave the harmonic vibrations. That used x2c-TZVPPall on C and H, and the energies' basis on other atoms.", "energies": "Single points on those structures, each with a search for lower electronic states, in x2c-TZVPPall (quadruple zeta from K on) with added diffuse functions, and with no counterpoise correction. Open shells are unrestricted, and so is a singlet where that lowers it. Each species has the spin that is lowest in ωB97M-V, which is the main method. ωB97M(2) is a double hybrid.", "CCSD(T)": "On restricted Hartree–Fock orbitals, in x2c-TZVPPall, plus MP2's change on going to x2c-QZVPPall with added diffuse functions. Hf to Hg instead have cc-pwCVTZ-PP and cc-pwCVQZ-PP, with core potentials. The valence is correlated, with any shells just under it, and the rest is frozen. It isn't extrapolated to a complete basis.", "thermal_terms": "An ideal gas at 1 bar, of rigid rotors with PBE0-D3(BJ)'s unscaled harmonic vibrations. The entropy of modes under about 100 cm⁻¹ is damped by Grimme's formula. Only one conformer counts, so entropies and free energies of floppy molecules are rough. All the methods share these terms, and the spin–orbit shift.", "charges_and_bond_orders": "Intrinsic charges and spin populations come from the DFT code's own form of intrinsic atomic orbitals, and bond orders are Wiberg–Mayer indices in similar orbitals.", "spin_orbit_coupling": "Only degenerate radicals' first-order lowering is counted, from their PBE0 orbitals, or for a free atom from the DFT code's built-in PBE atom."}, "check_against_measurements": "On 36 measured main-group bond enthalpies (nearly all to H, halogens or alkyls, and none of them to Ga or In), ωB97M-V is off by a mean of 10 kJ/mol (3.1%), and passes the marks that were set beforehand. Its changes between like molecules are 18% off, and 40 of the 40 clear ones have the right sign. The other methods' mean errors are PBE0-D3(BJ) 4.7% on 39, r²SCAN-D4 5.4% on 39, ωB97M(2) 3.3%, CCSD(T) 3.3% on 38. Cases that the two ωB97M functionals were probably fitted to don't count for those.", "check_of_the_search": "Of 139 random reactions that were searched again, with 2.5 times the effort and other random starts, 0 of 263 species and 2 of 32 saddles came out over 4 kJ/mol lower. The largest fall in a barrier was 41 kJ/mol (13%). The reaction enthalpies moved by a mean of 0.1 kJ/mol (0.04%). That leaves out 1 whose repeat hadn't ended.", "products_less_reactants": {"enthalpy_at_298_K_kJ_per_mol": {"ωB97M-V": 256.9, "PBE0-D3(BJ)": 281.7, "r²SCAN-D4": 278.5, "ωB97M(2)": 264.6, "CCSD(T)": 260.0}, "agreement": "The 5 values agree on its sign. They span 25 kJ/mol, or 10% of ωB97M-V's.", "its_parts_kJ_per_mol": {"ωB97M-V electronic energy": 274.4, "spin–orbit shift": 0.0, "PBE0-D3(BJ) zero-point energy": -23.3, "heating to 298 K": 5.8}, "PBE0-D3(BJ)_entropy_at_298_K_J_per_mol_K": 160, "ωB97M-V_Gibbs_energy_at_1_bar_kJ_per_mol": {"298 K": 209, "500 K": 177, "700 K": 145}, "D3(BJ)_dispersion's_part_of_PBE0's_value_kJ_per_mol": 7.0}, "the_broken_bond_in_PBE0-D3(BJ)": {"ligand": "Me", "distances_Å": {"Si–C": 1.879}, "bond_order": 0.93, "relaxed_force_constant_N_per_m": 273, "ligand's_intrinsic_charge_e": -0.28, "ligand's_Bader_charge_e": -0.7, "electronic_energy_to_part_the_unrelaxed_fragments_kJ_per_mol": 348, "their_relaxation_afterwards_kJ_per_mol": {"the rest": -13, "the ligand": -36}}, "ceilings_on_the_rate": {"method": "A rough ceiling, as no path was searched: the equilibrium constant, times the rate at which the two products would rejoin if every collision of hard spheres 5 Å across did so, and at most kT/h. A barrier to rejoining, a change of spin or the need to line up makes the real rate lower, perhaps by powers of ten. It's the forward rate alone, in the high-pressure limit, so a small molecule at a reactor's pressure can be far slower, and a surface far faster. The rates aren't checked against measurements, and an error of 10 kJ/mol changes one 8-fold at 300 °C. The methods share their entropies, whose error can be tenfold too, and isn't in the spread.", "200 °C": {"log10_of_the_rate_per_s": {"ωB97M-V": -10.0, "PBE0-D3(BJ)": -12.7, "r²SCAN-D4": -12.3, "ωB97M(2)": -10.8, "CCSD(T)": -10.3}, "spread_across_methods_in_powers_of_ten": 2.7, "in_ωB97M-V": {"set_by": "the products' parting", "ΔH_kJ_per_mol": 258, "log10_of_the_prefactor_of_exp(−ΔH/RT)_per_s": 18.5}}, "300 °C": {"log10_of_the_rate_per_s": {"ωB97M-V": -5.1, "PBE0-D3(BJ)": -7.3, "r²SCAN-D4": -7.0, "ωB97M(2)": -5.7, "CCSD(T)": -5.3}, "spread_across_methods_in_powers_of_ten": 2.3, "in_ωB97M-V": {"set_by": "the products' parting", "ΔH_kJ_per_mol": 257, "log10_of_the_prefactor_of_exp(−ΔH/RT)_per_s": 18.4}}, "400 °C": {"log10_of_the_rate_per_s": {"ωB97M-V": -1.6, "PBE0-D3(BJ)": -3.5, "r²SCAN-D4": -3.3, "ωB97M(2)": -2.2, "CCSD(T)": -1.9}, "spread_across_methods_in_powers_of_ten": 1.9, "in_ωB97M-V": {"set_by": "the products' parting", "ΔH_kJ_per_mol": 257, "log10_of_the_prefactor_of_exp(−ΔH/RT)_per_s": 18.3}}}, "species": [{"species": "SiMe3", "name": "trimethylsilicon", "formula": "C3H9Si", "spin": "doublet", "⟨S²⟩_in_ωB97M-V": 0.751, "starts_relaxed": {"by the learned potential": 16, "by DFT, until clearly higher": 1}, "in_PBE0-D3(BJ)": {"bonds_to_the_centre": [{"ligand": "Me", "count": 3, "distances_Å": {"Si–C": 1.879}, "bond_order": 0.93, "relaxed_force_constant_N_per_m": 273, "ligand's_intrinsic_charge_e": -0.28}], "angles_degrees": {"C–Si–C": [110]}, "centre's_charge_e": {"intrinsic": 0.85, "Bader": 2.1}, "centre's_intrinsic_spin_population": 0.89, "dipole_moment_D": 0.73, "highest_filled_level_eV": -5.2, "orbital_gap_eV": 3.71, "zero_point_energy_kJ_per_mol": 287.4, "entropy_at_298_K_J_per_mol_K": 337, "strongest_harmonic_infrared_bands_[cm⁻¹,km/mol]": [[725, 30], [860, 192], [1261, 46], [3029, 30], [3112, 22]], "atoms_Å": "Si 0.000 0.000 0.000; C 0.054 0.152 1.872; H -0.564 -0.611 2.349; H 1.072 0.048 2.250; H -0.323 1.133 2.182; C 1.090 1.308 -0.794; H 0.731 2.309 -0.529; H 1.080 1.225 -1.882; H 2.124 1.222 -0.457; C -1.767 0.159 -0.618; H -2.412 -0.603 -0.177; H -2.173 1.140 -0.350; H -1.819 0.059 -1.704"}}, {"species": "SiMe2", "name": "dimethylsilicon", "formula": "C2H6Si", "spin": "singlet", "spins_tried": ["singlet", "triplet"], "starts_relaxed": {"by the learned potential": 22, "by DFT, until clearly higher": 2}, "in_PBE0-D3(BJ)": {"bonds_to_the_centre": [{"ligand": "Me", "count": 2, "distances_Å": {"Si–C": 1.896}, "bond_order": 0.97, "relaxed_force_constant_N_per_m": 244, "ligand's_intrinsic_charge_e": -0.29}], "angles_degrees": {"C–Si–C": [98]}, "centre's_charge_e": {"intrinsic": 0.58, "Bader": 1.42}, "dipole_moment_D": 1.38, "highest_filled_level_eV": -5.96, "orbital_gap_eV": 3.87, "zero_point_energy_kJ_per_mol": 186.0, "entropy_at_298_K_J_per_mol_K": 302, "strongest_harmonic_infrared_bands_[cm⁻¹,km/mol]": [[660, 67], [857, 43], [1235, 25], [1244, 35], [3083, 24]], "atoms_Å": "Si 0.000 0.000 0.000; C -0.347 1.862 0.083; H 0.458 2.289 0.701; H -1.287 2.110 0.584; H -0.305 2.357 -0.888; C -0.644 -0.457 1.724; H -0.388 0.280 2.492; H -0.342 -1.452 2.053; H -1.741 -0.457 1.646"}}, {"species": "Me", "name": "methyl radical", "formula": "CH3", "smiles": "[CH3]", "spin": "doublet", "⟨S²⟩_in_ωB97M-V": 0.753}], "run_times": ["search over shapes, conformers and spins, with the learned potential OrbMol-v2, 3 runs (4 to 13 atoms): 14 to 21 s each on 4 vCPUs (AMD EPYC).", "PBE0-D3(BJ) relaxations and vibrations, in the DFT code, 3 runs (4 to 13 atoms): 14 to 30 s each on 4 vCPUs (AMD EPYC, Intel Xeon).", "single points in four functionals, with PBE0's charges and bond orders, in the DFT code, 3 runs (4 to 13 atoms): 15 to 58 s each on 4 vCPUs (AMD EPYC).", "CCSD(T) in a triple-zeta basis, and MP2 in a quadruple-zeta one, in the DFT code (13 atoms): 43 s on 16 vCPUs (AMD EPYC).", "CCSD(T) in a triple-zeta basis, and MP2 in a quadruple-zeta one, in the DFT code (9 atoms): 9 s on 8 vCPUs (AMD EPYC).", "CCSD(T) in a triple-zeta basis, and MP2 in a quadruple-zeta one, in the DFT code (4 atoms): 4 s on 4 vCPUs (AMD EPYC).", "PBE0-D3(BJ) single points of the two unrelaxed fragments, in the DFT code (9 atoms): 15 s on 4 vCPUs (AMD EPYC)."]}